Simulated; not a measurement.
{"film": "Mo", "face": "Mo(110)", "precursor": "MoBr4", "co_reactants": ["H2O"], "about": "A calculated cycle of thermal atomic layer deposition (ALD), in growth on one face of the film itself, so it says nothing of nucleation on another material. Its values are calculated, and use a measurement only where they say so. The precursor and the process may never have been tried, and volatility wasn't calculated. * marks an adsorbed species, (g) a gas and (s) a solid. Formulas show which atoms are joined, and no multiple bonds.", "caveat": "In rev-vdW-DF2's tests of this slab with Cl, CO and an adatom, a finer k-mesh than the energies' moved an energy of adsorption by up to 0.03 eV (1.5%), a wider cell (where the site was the same) by 0.02 eV (0.8%), and more held layers by 0.02 eV (0.9%), where the percentages are of those energies' mean size.", "series": ["Thermal ALD on Mo(110) with H2O, in which the metal's precursor changes", "Thermal ALD on Mo(110) from MoBr4, in which the co-reactant changes", "Thermal ALD from MoBr4 and H2O, in which the film or its face changes"], "conditions": "MoBr4 at 10 Pa for 2 s, then H2O at 100 Pa for 10 s, each followed by 5 s in vacuum.", "method": {"slab": "The slab was cut from the crystal at rev-vdW-DF2's lattice (a = 3.149 Å), and is 6.7 Å thick, with its lowest 50% of atoms held.", "dft": "Plane-wave PAW DFT in our DFT code. Each adsorbed fragment and each step was calculated alone on a slab about 11 to 14 Å wide. Learned potentials proposed poses and paths, and rev-vdW-DF2 gave the structures and the adsorbates' harmonic vibrations. r²SCAN+rVV10, optB88-vdW and RPBE are single points on those. optB88-vdW is close kin to rev-vdW-DF2, so their agreement shows little. RPBE has no dispersion, and can leave a molecule unbound on those structures, which acts as a false barrier to its landing, so its kinetics means little for bulky precursors.", "network": "The steps were listed by rule: the loss of each ligand, the scissions of small fragments, chosen transfers of H and of ligands, and the ways to volatile products. A step outside that list may be faster. A metal complex or silane that any of our cycles doses is taken only in the pose in which it lands, even where a step makes it on the face. Some have a form that is lower by 0.2 to about 2 eV, so such a step can be far too slow.", "rates": "Harmonic transition-state theory, on the adsorbates' own modes less a saddle's lowest, with those under 50 cm⁻¹ raised to that, and ideal gases with their full entropy. There's no tunnelling, and equivalent paths count once. Diffusion and a molecule's landing in its adsorbed state are assumed to have no barrier. An atom joins or leaves a solid, with no barrier, as a bare adatom. On a flat face a lone one usually lies well above the solid, so the last ligand may leave more easily at a real step or island. A metal atom can also do so with one of the face's O, as at a kink, and in a further run with one halogen. Either can give etching, which may or may not be real. Where DFT's layers of a compound film's own elements, or of Al or Zn, gather into islands, atoms also pass straight between those and the solids, which can speed etching as well as growth, though a step's values are a lone adatom's. Other atoms first have to leave theirs.", "simulation": "Our own mean-field rate equations, with 15 sites a nm² and nothing fitted to measurements, ran from the clean face for up to 100 cycles. Residues can go on building up for thousands, so even a growth that isn't marked as still changing may later fall, or stop. By-products never return, one with a metal, Si or B but no C or H leaves no faster than its vapour pressure in that functional allows (where it isn't also a reactant, and the calculated solids and 100 Pa of O2 can make it up; RPBE's is often many powers of ten above the others', and can give false etching), and the face keeps its structure. In a cycle, residues stay on top and block the face, and a solid that their chemical potentials favour is only noted. The precursor was also run by itself, on the steps that all its cycles on this face share, and once more with its metal's carbides, nitrides, oxides and phosphides free to grow and one atomic layer of the film within reach. Any carbon of its own can also become graphite, with no barrier, in a third such run, and in no other. In those three its own O, and its N except on a nitride, are crowded as its other fragments are. No other solid has a surface of its own, so the model can miss the growth of an oxide that ends a real window. The cycles ended sooner only where they repeated exactly, or were very slow to integrate. Any others are marked as still changing if their deposit varied by over 5% plus 0.005 atoms a nm² in the last 30, unless they swing. A swing's mean can depend on the time steps. Bare foreign adatoms that are under 1e-20 a site name no solid, unless the face also holds islands of them, or bare carbon chains.", "crowding": "A fragment's binding weakens as in DFT's layers of it, or of one with the same two or more atoms other than H, and steeply beyond the densest, which a small cell can make too sharp for a large ligand. Any other, and NH3, is raised by the layer's spreading pressure times its van der Waals footprint, and if it's volatile by at most its binding. Any attraction in DFT's layers is left out, unless single atoms gather into islands. A gas with a calculated vapour pressure counts as volatile above 1e-4 Pa, a sharp switch that can itself start or stop the growth. Only this cycle's own layers lend their curves, so another cycle on this face may crowd the same fragment differently. A molecule that may lie on top of the layer takes almost no room, so one that evaporates slowly can pile up past a layer. A metal complex's saddle is raised as its reactants are, and any other by the mean of its two sides. There are no hydrogen bonds between unlike species, so NH3 and H2O are hindered too much. In 5678 of our rev-vdW-DF2 calculations of a fragment or a saddle in a layer of another, made after this rule was chosen, the mean rise was 0.52 eV, and 0.80 eV by this rule, whose mean error was 0.50 eV (77% of the rises' mean size). 40% of those layers were of O, CO, Cl or F, and 75% on pure metals. A full layer can jam, since a step's products need their whole size in it, which can give a false lack of growth. Growth can be very sensitive to those sizes: making one residue 7% smaller cut one cycle's a hundredfold, and giving fragments that differ only in H their own sizes, in place of one, moved some onsets by over 200 K, in several functionals alike. The model also assumes that H crowds only H, that bare metal atoms crowd only each other, that a co-reactant's own O, N, halogen, Si, B, Al or Zn species crowd only each other (but for O beside a halide or oxide precursor), and that all the rest crowd each other. In DFT's layers those groups do crowd each other. The assumption stands in for a real layer's defects and for reactions on top of it, so the groups' amounts can add up to more than a real face holds. One further run has a single group."}, "checks_against_measurements": ["This model missed our pass mark against published processes (70% of each outcome right, and temperatures within 50 K, better than guessing their median and 75% in order). So did an earlier version, whose cases guided its changes. It ran at its own doses, on flat faces, and is fitted to no case, but wasn't built blind to any. Growth counted, self-limited or not, at any temperature that the paper tried, unless one foreign solid stayed favoured. The figures are rev-vdW-DF2's. Its new cases are too few for a pass. Of 6 processes that grew the metal, it grew it in 3, but all of those are just old cases with one more dose. In 6 that grew an oxide or a nitride, it grew no metal, but nothing else either. For 7 precursors, its temperatures of decomposition were a mean 219 K from the published ones (42% of the absolute temperature; +162 K with its sign), or 120 K (23%; +40 K) if their carbon can become graphite, against 85 K for guessing their median. Many of the published ones are only upper bounds, and one is disputed. On the old cases, which are no test of the changes, it grew the metal in 19 of the 24 that did (RPBE in 4, and rev-vdW-DF2 in 2 if every adsorbate crowds every other), and wrongly in 3 of the 11 that didn't. It was off by 78 K (16%; +58 K) in 18 lowest reported temperatures of growth, against 47 K for guessing, and by 267 K (50%; +255 K) in 8 of decomposition, or 126 K (24%; +37 K) with graphite, against 86 K. Temperatures outside 50 to 650 °C count as those ends, and without graphite 9 of the 15 precursors didn't decompose below 650 °C. Most of the processes that grew the metal burn the ligands of Ru, Rh or Ir, and none confirms the model's growth from a chloride, or of a silicide or an aluminide.", "Against the tabulated enthalpies of 26 whole reactions of 12 precursors (halides, carbonyls and RuO₄), for each molecule of precursor, the mean absolute error was 1.57 eV (47% of the mean size) in rev-vdW-DF2, 1.59 (47%) in r²SCAN+rVV10, 1.94 (57%) in optB88-vdW and 1.76 (52%) in RPBE. Every one was too far uphill in every method, so the methods' spread doesn't show this error. VASP repeated three of them in all but RPBE, and was a further 0.05 to 0.36 eV uphill (2% to 13% of the error). In rev-vdW-DF2, 93 differences between them of over 0.3 eV (5.1 on average) were 15% off, and 95% had the right sign. So rev-vdW-DF2 missed our pass mark (0.5 eV and 15%). For 3 that burn two precursors' ligands, the mean absolute error was 5.53 eV (8.9% of the mean size) in rev-vdW-DF2, 4.46 (7.1%) in r²SCAN+rVV10, 5.67 (9.1%) in optB88-vdW and 4.88 (7.8%) in RPBE. So rev-vdW-DF2 missed our pass mark (the same).", "Against 15 barriers of small molecules on Ru, Rh, Ir and NiAl, derived from measurements (three are those of functionals that match molecular beams, one of them RPBE), the mean absolute error was 0.41 eV (46% of the mean size) in rev-vdW-DF2, 0.50 (55%) in r²SCAN+rVV10, 0.35 (39%) in optB88-vdW and 0.16 (18%) in RPBE. On average rev-vdW-DF2 put the 7 from the gas 0.56 eV (77%) too low, the 5 splittings on the surface 0.29 eV (31%) too low and the 3 recombinations 0.28 eV (22%) too high. In rev-vdW-DF2, 29 differences between them of over 0.2 eV (0.87 on average) were 58% off, and 86% had the right sign. So rev-vdW-DF2 missed our pass mark (0.2 eV and 25%, with differences under 50% off and 85% right in sign). RPBE met it. Trends between faces are barely tested. No measured case had a halogen, a precursor or a large ligand, or was on Mo or a silicide.", "Against 9 binding energies of H, O and small molecules on Ru, Rh and Ir, derived from measurements, the mean absolute error was 0.33 eV (29% of the mean size) in rev-vdW-DF2, 0.49 (43%) in r²SCAN+rVV10, 0.33 (29%) in optB88-vdW and 0.29 (25%) in RPBE. In rev-vdW-DF2, all of them were too strong. RPBE's error is mostly that of NH₃ and two alkanes, which it binds too weakly or not at all. In rev-vdW-DF2, 7 differences between them of over 0.2 eV (0.61 on average) were 25% off, and 100% had the right sign. So rev-vdW-DF2 missed our pass mark (0.2 eV and 25%, with differences under 50% off and 85% right in sign). Trends between faces are barely tested. No measured case had a halogen, a precursor or a large ligand, or was on Mo or a compound."], "this_network": {"fragments": 22, "steps": {"with a saddle": 21, "with no saddle on their lowest proposed path": 3, "with an estimated top": 4, "dropped, since a fragment of theirs falls apart by itself": 2}, "layers": 4}, "how_steps_are_given": "Each functional's list is the reaction energy and the barrier (electronic, in eV), and log10 of the rate constant per second at 200, 300 and 400 °C. All are for the bare face, and count from reactants that lie apart, so crowding changes them. A rate is the constant times each reactant's coverage, and a landing's is for one site at its dose's pressure. The bonds and the prefactor are rev-vdW-DF2's, and the prefactor goes with the electronic barrier at 300 °C. The lists of fastest steps rank only scissions, chosen transfers and desorption, and not additions or most other reverse steps, which may be faster.", "cycle": {"simulation": "rev-vdW-DF2's at 400 °C", "outcome": "no growth of Mo", "route": "A closed route for one unit of film, which doesn't run at any useful rate. It's pieced together from the commonest steps in any of that simulation's cycles, with a preference for taking up a co-reactant and for ordinary by-products.", "net": {"reaction": "MoBr4(g) + 2 H2O(g) → Mo(s) + O2(g) + 4 HBr(g)", "electronic energy, and free energy at 200, 300 and 400 °C with each gas at 1 bar, in eV": {"rev-vdW-DF2": [5.67, 4.15, 3.92, 3.69], "r²SCAN+rVV10": [6.19, 4.67, 4.44, 4.21], "optB88-vdW": [5.94, 4.42, 4.18, 3.96], "RPBE": [5.76, 4.24, 4.01, 3.78]}, "agreement": "The functionals agree on the sign at 300 °C, where they differ by up to 0.52 eV, or 13% of its mean size.", "by_other_methods": {"about": "Enthalpy at 298 K, partly from measurement. The gases and the solid's free atoms are in each method, in Gaussians, with rev-vdW-DF2's vibrations. The atoms condense by their elements' measured enthalpies of sublimation (CRC Handbook, 2000), and a compound forms from its elements in rev-vdW-DF2. It has no spin–orbit coupling, whose lowering of a heavy atom would put deposition further downhill. No rate or simulation uses it. Against the tabulated enthalpies of 12 reductions of gaseous halides and oxides by H₂, the mean absolute error was 0.46 eV (20% of the mean size) in ωB97M-V, 0.55 (23%) in ωB97M(2) and 0.35 (15%) in CCSD(T). So ωB97M-V missed our pass mark (0.5 eV and 15%). On the 26 reactions by which the slabs' methods were checked, the mean absolute error was 0.72 eV (21% of the mean size) in ωB97M-V, 0.85 (25%) in ωB97M(2) and 0.32 (9.4%) in CCSD(T). On the 3 that burn ligands, the mean absolute error was 1.68 eV (2.7% of the mean size) in ωB97M-V, 1.68 (2.7%) in ωB97M(2) and 0.32 (2.1%) in CCSD(T) (on the 1 that gave a value). No scored case had Rh or Ir.", "enthalpy_at_25_°C_eV": {"CCSD(T)": 4.87, "ωB97M-V": 4.63, "ωB97M(2)": 5.07}}}, "doses": [{"dose": "MoBr4", "sum": "MoBr4(g) → Mo(s) + 4 Br*", "steps": [{"step": "MoBr4(g) → MoBr4*", "rev-vdW-DF2": [-6.38, 0.0, 3.6, 3.6, 3.5], "r²SCAN+rVV10": [-6.63, 0.0, 3.6, 3.6, 3.5], "optB88-vdW": [-6.23, 0.0, 3.6, 3.6, 3.5], "RPBE": [-4.08, 0.0, 3.6, 3.6, 3.5]}, {"step": "MoBr4* → MoBr2* + 2 Br*, with no saddle by assumption", "note": "Many starts of MoBr4* fell apart as they relaxed on the learned potential PET-MAD, so the simulation lets it split and rejoin with no saddle, beside any path that has one. DFT didn't test that.", "reaction_energy_eV": {"rev-vdW-DF2": -0.76, "r²SCAN+rVV10": -0.69, "optB88-vdW": -0.8, "RPBE": -1.07}}, {"step": "MoBr2* → MoBr* + Br*", "rev-vdW-DF2": [-0.09, 0.23, 10.0, 10.5, 10.8], "r²SCAN+rVV10": [-0.15, 0.16, 10.8, 11.1, 11.3], "optB88-vdW": [-0.06, 0.29, 9.4, 9.9, 10.3], "RPBE": [-0.02, 0.43, 7.9, 8.7, 9.3], "bonds_at_the_saddle": "Mo–Br 3.33 Å", "log10_prefactor": 12.5}, {"step": "MoBr* → Mo* + Br*", "note": "Its lowest proposed path had no saddle. Any further barrier is the height of a pose on that path over the lowest one.", "rev-vdW-DF2": [-0.31, 0.0, 13.0, 13.1, 13.1], "r²SCAN+rVV10": [-0.32, 0.0, 13.0, 13.1, 13.1], "optB88-vdW": [-0.29, 0.0, 13.0, 13.1, 13.1], "RPBE": [-0.22, 0.0, 12.9, 12.8, 12.7], "log10_prefactor": 13.1}, {"step": "Mo* → Mo(s)", "reaction_energy_eV": {"rev-vdW-DF2": -1.12, "r²SCAN+rVV10": -1.18, "optB88-vdW": -1.03, "RPBE": -0.99}}]}, {"dose": "H2O", "sum": "2 H2O(g) + 4 Br* → O2(g) + 4 HBr(g)", "steps": [{"step": "H2O(g) → H2O*", "times": "2", "rev-vdW-DF2": [-0.68, 0.0, 5.3, 5.2, 5.2], "r²SCAN+rVV10": [-0.79, 0.0, 5.3, 5.2, 5.2], "optB88-vdW": [-0.69, 0.0, 5.3, 5.2, 5.2], "RPBE": [-0.29, 0.0, 5.3, 5.2, 5.2]}, {"step": "O2* → O2(g)", "rev-vdW-DF2": [1.65, 1.65, -1.2, 1.7, 3.7], "r²SCAN+rVV10": [1.42, 1.42, 1.2, 3.7, 5.4], "optB88-vdW": [1.7, 1.7, -1.8, 1.2, 3.3], "RPBE": [1.24, 1.24, 3.1, 5.3, 6.8], "log10_prefactor": 16.2}, {"step": "H2O* + O* → 2 OH*", "times": "2", "rev-vdW-DF2": [-0.32, 0.23, 10.3, 10.5, 10.6], "r²SCAN+rVV10": [-0.41, 0.2, 10.6, 10.8, 10.9], "optB88-vdW": [-0.34, 0.25, 10.1, 10.3, 10.5], "RPBE": [-0.06, 0.45, 7.9, 8.5, 9.0], "bonds_at_the_saddle": "O–H 1.19 Å, H–O 1.23 Å", "log10_prefactor": 12.5}, {"step": "Br* + OH* → HBr* + O*", "times": "4", "rev-vdW-DF2": [1.44, 1.46, -1.4, 1.1, 2.9], "r²SCAN+rVV10": [1.61, 1.62, -3.0, -0.3, 1.7], "optB88-vdW": [1.44, 1.47, -1.5, 1.0, 2.8], "RPBE": [1.38, 1.45, -1.2, 1.2, 3.0], "bonds_at_the_saddle": "Br–H 1.51 Å, H–O 1.94 Å", "log10_prefactor": 14.0}, {"step": "HBr* → HBr(g)", "times": "4", "rev-vdW-DF2": [0.52, 0.52, 9.7, 10.5, 11.1], "r²SCAN+rVV10": [0.58, 0.58, 9.0, 9.9, 10.6], "optB88-vdW": [0.5, 0.5, 9.8, 10.6, 11.2], "RPBE": [-0.05, 0.0, 13.0, 13.1, 13.1], "log10_prefactor": 15.1}, {"step": "2 O* → O2*, with no saddle by assumption", "note": "Many starts of O2* fell apart as they relaxed on the learned potential PET-MAD, so the simulation lets it split and rejoin with no saddle, beside any path that has one. DFT didn't test that.", "reaction_energy_eV": {"rev-vdW-DF2": 6.85, "r²SCAN+rVV10": 7.38, "optB88-vdW": 6.89, "RPBE": 6.29}}]}]}, "competing_reactions": {"fastest_steps_of_each_reactant_and_ligand": {"MoBr4*": [{"step": "MoBr4* → MoBr2* + 2 Br*, with no saddle by assumption", "values": "as above"}, {"step": "MoBr4* → MoBr* + 3 Br*", "note": "Its top isn't a converged saddle, but is held where a learned potential's was. In DFT further bonds parted beyond its top. No minimum was found for MoBr3*, whose pieces stand for it.", "rev-vdW-DF2": [-0.85, 0.0, 12.1, 12.1, 12.1], "r²SCAN+rVV10": [-0.84, 0.0, 12.2, 12.1, 12.1], "optB88-vdW": [-0.86, 0.0, 12.1, 12.1, 12.1], "RPBE": [-1.09, 0.0, 12.1, 12.1, 12.1], "log10_prefactor": 12.1}, {"step": "MoBr4* → MoBr4(g)", "rev-vdW-DF2": [6.38, 6.38, -49.0, -37.4, -29.2], "r²SCAN+rVV10": [6.63, 6.63, -51.6, -39.5, -31.0], "optB88-vdW": [6.23, 6.23, -47.4, -36.1, -28.1], "RPBE": [4.08, 4.08, -24.5, -17.1, -12.0], "log10_prefactor": 18.7}], "H2O*": [{"step": "H2O* + O* → 2 OH*", "values": "as above"}, {"step": "H2O* → OH* + H*", "rev-vdW-DF2": [-1.43, 0.37, 9.9, 10.3, 10.5], "r²SCAN+rVV10": [-1.58, 0.37, 9.9, 10.3, 10.5], "optB88-vdW": [-1.45, 0.4, 9.5, 10.0, 10.3], "RPBE": [-1.17, 0.54, 8.1, 8.8, 9.3], "bonds_at_the_saddle": "O–H 1.19 Å", "log10_prefactor": 13.5}, {"step": "H2O* → H2O(g)", "rev-vdW-DF2": [0.68, 0.68, 8.4, 9.4, 10.2], "r²SCAN+rVV10": [0.79, 0.79, 7.2, 8.5, 9.3], "optB88-vdW": [0.69, 0.69, 8.3, 9.4, 10.1], "RPBE": [0.29, 0.29, 12.5, 12.9, 13.1], "log10_prefactor": 15.4}]}, "the_precursor_alone": {"about": "One dose and purge of the precursor on the clean face at 400 °C, in rev-vdW-DF2's simulation.", "gases_given_off_less_taken_up_per_nm2": {"MoBr4(g)": -1.8, "Br2(g)": 0.088}, "left_on_each_nm2": {"Br*": 7.2}, "one_of_its_routes": "MoBr4(g) → Mo(s) + 4 Br*", "steps": [{"step": "MoBr4(g) → MoBr4*", "values": "as above"}, {"step": "MoBr4* → MoBr2* + 2 Br*, with no saddle by assumption", "values": "as above"}, {"step": "MoBr2* → MoBr* + Br*", "values": "as above"}, {"step": "MoBr* → Mo* + Br*", "values": "as above"}, {"step": "Mo* → Mo(s)", "values": "as above"}]}, "by_thermodynamics": {"about": "Each reactant's most favourable overall reaction by itself or with the film, whatever its rate, among the calculated solids and this network's gases, by rev-vdW-DF2's free energy at 300 °C.", "MoBr4": {"reaction": "Mo(s) + MoBr4(g) → 2 MoBr2(s)", "electronic energy, and free energy at 200, 300 and 400 °C with each gas at 1 bar, in eV": {"rev-vdW-DF2": [-2.62, -1.41, -1.17, -0.94], "r²SCAN+rVV10": [-2.61, -1.39, -1.16, -0.92], "optB88-vdW": [-2.76, -1.55, -1.31, -1.08], "RPBE": [-1.09, 0.12, 0.36, 0.59]}, "agreement": "The functionals disagree on the sign at 300 °C, where they differ by up to 1.67 eV, or 167% of its mean size."}, "H2O": {"reaction": "1/2 Mo(s) + H2O(g) → 1/2 MoO2(s) + H2(g)", "electronic energy, and free energy at 200, 300 and 400 °C with each gas at 1 bar, in eV": {"rev-vdW-DF2": [-0.71, -0.67, -0.63, -0.59], "r²SCAN+rVV10": [-0.76, -0.72, -0.67, -0.63], "optB88-vdW": [-0.9, -0.86, -0.81, -0.77], "RPBE": [-0.23, -0.19, -0.15, -0.11]}, "agreement": "The functionals agree on the sign at 300 °C, where they differ by up to 0.66 eV, or 117% of its mean size."}}, "decomposition_in_the_gas": {"method": "Single points in Gaussian bases in our DFT code, on PBE0-D3(BJ) structures, for the single steps that a search with the learned potential OrbMol-v2 found likeliest. Saddles have transition-state theory's rates, and bonds that break without one a ceiling, from rejoining at every collision. The rates are for 10 Pa of the vapour in 100 Pa of N2, and are forward ones alone, so less is lost where the products rejoin. Surfaces, chains and routes of several steps aren't counted, and can be far faster. Against 5 measured rates of silanes' and aluminium alkyls' eliminations at high pressure, the rates were off by a mean factor of 18.1 in ωB97M-V, 19.8 in PBE0-D3(BJ) and 86.0 in r²SCAN-D4. As free-energy barriers, in ωB97M-V, 8 differences between them of over 0.2 eV (0.68 on average) were 29% off, and 100% had the right sign. So ωB97M-V missed our pass mark (tenfold, with differences under 50% off and 85% right in sign). No transition metal's rate was checked, nor the slowing at low pressure. These rates aren't in the simulation.", "MoBr4": {"fastest_at_400_°C": "MoBr4 → MoBr3 + Br", "log10 of a ceiling on the calculated channels' forward rate per second at 200, 300 and 400 °C": {"ωB97M-V": [-12.1, -7.7, -4.7], "PBE0-D3(BJ)": [-14.4, -9.6, -6.3], "r²SCAN-D4": [-16.7, -11.4, -7.8], "ωB97M(2)": [-14.8, -9.8, -6.5], "CCSD(T)": [-13.7, -9.0, -5.8]}}, "H2O": {"fastest_at_400_°C": "H2O → OH + H", "log10 of a ceiling on the calculated channels' forward rate per second at 200, 300 and 400 °C": {"ωB97M-V": [-45.4, -36.0, -29.4], "PBE0-D3(BJ)": [-44.1, -35.0, -28.5], "r²SCAN-D4": [-44.1, -34.9, -28.5], "ωB97M(2)": [-45.7, -36.3, -29.6], "CCSD(T)": [-45.7, -36.3, -29.6]}}}}, "simulated_growth": {"about": "Simulated every 25 °C. Growth is the metal's atoms a nm² in the last cycle, and counts from 0.15. It's unlimited, as in chemical vapour deposition, if it's over 30 or if a dose of the precursor by itself still deposits over a quarter as much after 200 to 1,900 s of it, on the shared steps, which lack any traps or routes that this cycle's add. That deposit may then still be changing, by tenfold or more. What one reactant deposits otherwise is named at about that share, and etching is a net loss of the metal. Such rates assume an endless supply of gas. Self-limited growth needn't be saturated, since the cycle may clear the residues that stop a reactant by itself. A window is where growth is self-limited, the metal's share of the deposit is within 9 at.% of the film's, the precursor doesn't go on depositing with its residues, and no foreign solid is named. One is named only if it's favoured at the end of every dose (in unlimited growth, of the precursor's), among the elements and the incomplete set of compounds, nearly all binary, that were calculated. The face also has to hold over one atom a nm² of each of its foreign elements, even if only in whole ligands, so a solid may be favoured within a window too. Of several, the one that gains most for each of its atoms is named, though another may be more stable. Where the cycles swing, and no solid passes that test in all of them, one that passes it in over half of them is named. All four functionals put every checked deposition from a halide, a carbonyl or RuO4 too far uphill, by about half of its enthalpy's mean size, so a lack of growth, or etching, may be false even where they agree.", "doubt": "Up to 400 °C the film is etched as MoOBr3 in only some functionals (350 to 375 °C in RPBE), so that may be their error. Up to 400 °C the film is etched as MoBr3 in only some functionals (400 °C in RPBE), so that may be their error. At 400 °C that gas's vapour pressure is about 1e-4 Pa in rev-vdW-DF2, 1e-5 Pa in r²SCAN+rVV10, 1e-4 Pa in optB88-vdW and 1e8 Pa in RPBE. Near or below the simulated amounts of O*, DFT's layers rebuild the face or react, so their saturation is unsure, and a real face may go on reacting.", "rev-vdW-DF2": {"outcomes": {"50 to 300 °C": "no growth of Mo, with solid MoBr2 favoured", "325 to 425 °C": "no growth of Mo", "450 to 650 °C": "unlimited growth"}, "°C": [100, 150, 200, 250, 300, 350, 400], "Mo in a cycle": [0, 0, 0, 0, 0, 0, 0.048], "Mo from the precursor alone": [0, 0, 0, 0, 0, 0.02, 0.054], "at_400_°C_where_the_cycles_give_no_growth": {"left_on_each_nm2": {"O*": 14}, "most_limiting_step": "2 Br* → Br2(g), in the dose and purge of MoBr4. Its barrier on the bare face is 5.62 eV. Made ten times faster both ways, it raises the growth a few cycles later from 0.048 to 0.2, the most of 15 tried that pile up no residue. Over the last 20 of 200 more cycles the mean growth is 0.2 with that haste, and 0.048 without."}}, "r²SCAN+rVV10": {"outcomes": {"50 to 300 °C": "no growth of Mo, with solid MoBr2 favoured", "325 to 550 °C": "no growth of Mo", "575 to 650 °C": "unlimited growth"}, "°C": [100, 150, 200, 250, 300, 350, 400], "Mo in a cycle": [0, 0, 0, 0, 0, 0, 0], "Mo from the precursor alone": [0, 0, 0, 0, 0, 0, 0], "at_400_°C_where_the_cycles_give_no_growth": {"left_on_each_nm2": {"O*": 14}}}, "optB88-vdW": {"outcomes": {"50 to 325 °C": "no growth of Mo, with solid MoBr2 favoured", "350 to 450 °C": "no growth of Mo", "475 °C": "unlimited growth, with solid MoBr2 favoured", "500 to 650 °C": "unlimited growth"}, "°C": [100, 150, 200, 250, 300, 350, 400], "Mo in a cycle": [0, 0, 0, 0, 0, 0.0066, 0.021], "Mo from the precursor alone": [0, 0, 0, 0, 0, 0.0088, 0.022], "at_400_°C_where_the_cycles_give_no_growth": {"left_on_each_nm2": {"O*": 14}, "most_limiting_step": "2 Br* → Br2(g), in the dose and purge of MoBr4. Its barrier on the bare face is 5.60 eV. Made ten times faster both ways, it raises the growth a few cycles later from 0.021 to 0.092, the most of 16 tried that pile up no residue. Over the last 20 of 200 more cycles the mean growth is 0.092 with that haste, and 0.021 without."}}, "RPBE": {"outcomes": {"50 to 100 °C": "no growth of Mo", "125 °C": "no growth of Mo, with solid MoBr2 favoured", "150 to 325 °C": "no growth of Mo", "350 to 650 °C": "etching"}, "°C": [100, 150, 200, 250, 300, 350, 400], "Mo in a cycle": [0, 0, 0, -0.017, -0.064, -0.33, -1.8], "Mo from the precursor alone": [0, 0, 0, 0, 0, -0.1, -1.0], "at_325_°C_where_the_cycles_give_no_growth": {"left_on_each_nm2": {"Br*": 6.7, "O*": 0.55}}}, "rev-vdW-DF2, if every adsorbate crowds every other": {"50 to 125 °C": "no growth of Mo, with solid MoBr2 favoured", "150 to 175 °C": "no growth of Mo", "200 to 250 °C": "no growth of Mo, with solid MoBr2 favoured", "275 to 425 °C": "no growth of Mo", "450 to 650 °C": "unlimited growth"}, "rev-vdW-DF2, if a metal atom can join or leave the film with one halogen, as at a kink": {"50 to 300 °C": "no growth of Mo, with solid MoBr2 favoured", "325 to 425 °C": "no growth of Mo", "450 to 650 °C": "unlimited growth"}}, "one_simulated_cycle": {"about": "Cycle 5 of rev-vdW-DF2's simulation at 400 °C, on each nm². Only the largest amounts are given.", "doses": [{"dose": "MoBr4", "gases_given_off_less_taken_up": {"MoBr4(g)": -14, "MoOBr3(g)": 14, "Br2(g)": 3.6, "MoOBr4(g)": 0.12}, "left_after_its_purge": {"Br*": 7.2}}, {"dose": "H2O", "gases_given_off_less_taken_up": {"H2O(g)": -14, "H2(g)": 14, "Br2(g)": 3.5, "HBr(g)": 0.041, "Br(g)": 0.017}, "left_after_its_purge": {"O*": 14}}]}, "simulated_window_up_to_400_°C": {"rev-vdW-DF2": "none", "r²SCAN+rVV10": "none", "optB88-vdW": "none", "RPBE": "none", "agreement": "No functional has one.", "rev-vdW-DF2, if every adsorbate crowds every other": "none", "rev-vdW-DF2, if a metal atom can join or leave the film with one halogen, as at a kink": "none"}}